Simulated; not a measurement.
{"formula": "SrNi5Ge3", "space_group": "Cmcm", "property": "band gap", "method": {"name": "HSE06, without phonons or spin–orbit coupling", "program": "dft", "known_error": "In our tests HSE06 closed several narrow gaps, of up to 0.3 eV, and an optical one of 0.75 eV. A zero can also be false where the real crystal has a lower symmetry."}, "values": {"band_gap_eV": 0.0}, "structure": {"cell": {"a": 3.762, "b": 12.085, "c": 11.847}, "sites": [["Sr", "4c", 0, 0.1674, 0.25], ["Ni", "4a", 0, 0, 0], ["Ni", "8f", 0, 0.1921, 0.5641], ["Ni", "8f", 0, 0.4485, 0.1431], ["Ge", "4c", 0, 0.8947, 0.25], ["Ge", "8f", 0, 0.38, 0.5406]], "relaxed_in": "r²SCAN", "starting_structure": "a calculated one from the Alexandria database"}, "ground_state": {"method": "r²SCAN", "program": "dft", "energy_above_hull_meV_per_atom": 0, "band_gap_eV": 0.0, "magnetic_order": "none"}, "run_times": {"this_property": ["HSE06 single point with band energies (18 atoms, 96 k-points, bands at 8 k-points): 59 s on 16 vCPUs (AMD EPYC)."]}}